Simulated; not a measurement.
{"formula": "Cu4O(AsO4)2", "space_group": "P-1", "property": "refractive index and optical absorption", "method": {"name": "r²SCAN by independent particles, moved to HSE06's gap, without excitons, local fields, phonons or spin–orbit coupling", "program": "dft", "known_error": "We have no test on magnets, and in our tests on 54 other crystals with direct gaps over 1.2 eV, it missed the refractive index measured below the gap by 3% on average."}, "notes": ["The onsets share the error of HSE06's gap. In our tests on nine magnetic oxides of copper, HSE06's gap was always wider than the measured one, by 1.4 eV on average.", "The remaining notes are on the crystal's structure and ground state.", "r²SCAN can choose the wrong magnetic order, or give one to a crystal that really has none."], "caution": "Some of these results are doubtful; see the notes after them.", "structure": {"cell": {"a": 6.386, "b": 7.708, "c": 8.275, "alpha": 99.44, "beta": 112.18, "gamma": 97.86}, "sites": [["Cu", "2i", 0.0946, 0.3534, 0.2328], ["Cu", "2i", 0.1441, 0.8795, 0.5856], ["Cu", "2i", 0.3468, 0.8323, 0.0516], ["Cu", "2i", 0.3797, 0.614, 0.7565], ["As", "2i", 0.1307, 0.2354, 0.8506], ["As", "2i", 0.4993, 0.7109, 0.4144], ["O", "2i", 0.0057, 0.9282, 0.345], ["O", "2i", 0.0332, 0.7671, 0.0287], ["O", "2i", 0.1689, 0.4419, 0.8133], ["O", "2i", 0.1971, 0.7803, 0.792], ["O", "2i", 0.2286, 0.3072, 0.4696], ["O", "2i", 0.3422, 0.7217, 0.5401], ["O", "2i", 0.3753, 0.1816, 0.9874], ["O", "2i", 0.3764, 0.5089, 0.2523], ["O", "2i", 0.5014, 0.1196, 0.6903]], "relaxed_in": "r²SCAN", "starting_structure": "a measured one from the Crystallography Open Database"}, "values": {"refractive_index_at_long_wavelengths": 1.93, "electronic_permittivity": 3.73, "refractive_index_at_589_nm": 1.99, "refractive_index_at_589_nm_by_polarisation": {"nearly perpendicular to the ac plane": 1.89, "at 45° from a": 2.03, "at 23° from c": 2.05}, "birefringence_at_long_wavelengths": 0.139, "birefringence_at_589_nm": 0.163, "abbe_number": 20, "onset_of_direct_absorption_at_1_per_μm_eV": 3.83, "onset_above_band_gap_eV": 0.12, "onset_of_direct_absorption_at_10_per_μm_eV": 3.98, "direct_absorption_at_589_nm_per_μm": 0, "efficiency_of_an_ideal_solar_cell_0.5_μm_thick_by_direct_absorption_percent": 0.2}, "ground_state": {"method": "r²SCAN", "program": "dft", "energy_above_hull_meV_per_atom": 14, "magnetic_order": "antiferromagnetic"}, "notes_on_the_results": {"notes": ["Every transition is moved up by 2.51 eV, which makes the least direct gap 3.78 eV, as in HSE06. The band gap in HSE06 is 3.70 eV, and without phonons nothing is absorbed between the two.", "The transition across r²SCAN's least direct gap is forbidden or nearly so: its Kane energy 2|p|²/m is under 0.01 eV. No transition at that point up to 3.0 eV higher has a mean Kane energy of 1 eV.", "The polarisations' onsets lie close together: their spread, from where one reaches 1 per μm to where all do, is 0.04 eV.", "Up to 11 eV, the mean ε₂, smoothed, has peaks of 2.9 at 4.4 eV and 2.6 at 8.0 eV.", "The shift exceeds the gap that it corrects, so the strength of the absorption near the edge is uncertain. Where that absorption is strong, the index is uncertain too, even at long wavelengths. In a magnet one shift for all transitions is crude, and those within an ion's own shell, which colour many such crystals, are missing. Local fields, which are strong in a molecule or a molecular ion, would lower the index most along its bonds, and can halve the birefringence.", "The remaining notes are on the crystal's structure and ground state.", "Without a U, the gap in r²SCAN of a compound with moments on an open d shell can be several times too narrow."]}, "run_times": {"this_property": ["HSE06 single point with band energies (60 atoms, 8 k-points, bands at 2 k-points, spin-polarised): 2.2 min on 32 vCPUs (AMD EPYC).", "r²SCAN single point with independent-particle optics, 2 runs (60 atoms, 64 k-points, spin-polarised): 6.7 min (1 k-point for the optics, 74 empty bands) and 92 min (163 empty bands) on 16 vCPUs (AMD EPYC).", "Together these used 27 vCPU-hours."]}}